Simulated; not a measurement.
{"formula": "Ho3AuO6", "space_group": "P-1", "property": "band gap", "method": {"name": "HSE06, without phonons or spin–orbit coupling, but for the values that name the coupling", "program": "our DFT code", "known_error": "In our one test on a compound with trivalent Cu, Ag or Au, the mixed-valent AgO, HSE06's gap was a few tenths of an eV narrower than the measured one, though it often overstates other metals' gaps between d levels."}, "notes": ["If this gap lies between the filled and the empty d levels of Au, excitations within that shell can absorb light far below it.", "Real 4f levels can lie within the gap, and absorb light below it.", "Coordinates of k are in the reciprocal axes of the conventional cell.", "The remaining notes are on the crystal's structure and ground state.", "Ho is calculated as trivalent, with its 4f electrons held in the core, so their moment and levels are left out. Its PAW file is pslibrary's, regenerated with an added f projector that was set by agreement with VASP.", "The ground state's values with spin–orbit coupling are our DFT code's without it, plus the changes that VASP finds in r²SCAN, since our DFT code can't add it with our PAW files that hold 4f electrons in the core."], "structure": {"cell": {"a": 3.548, "b": 5.501, "c": 6.977, "alpha": 89.87, "beta": 77.18, "gamma": 88.74}, "sites": [["Ho", "1a", 0, 0, 0], ["Ho", "2i", 0.3884, 0.5313, 0.2638], ["Au", "1b", 0, 0, 0.5], ["O", "2i", 0.1289, 0.2017, 0.7128], ["O", "2i", 0.165, 0.6842, 0.6069], ["O", "2i", 0.4776, 0.2562, 0.0288]], "relaxed_in": "r²SCAN", "starting_structure": "a calculated one, made by putting other elements into a structure from the Materials Project or the Crystallography Open Database and relaxing it with the learned potential PET-OMat"}, "values": {"band_gap_eV": 3.56, "gap_type": "indirect", "valence_top_at": "zone-boundary point k = (0.5, 0.5, 0.5)", "conduction_bottom_at": "zone-boundary point k = (0, 0.5, 0)", "least_direct_gap_eV": 3.64, "least_direct_gap_at": "zone-boundary point k = (0, 0.5, −0.5)", "band_gap_with_spin_orbit_eV": 3.54, "least_direct_gap_with_spin_orbit_eV": 3.64}, "ground_state": {"method": "r²SCAN", "program": "our DFT code", "energy_above_hull_meV_per_atom": 0, "band_gap_eV": 2.29, "band_gap_with_spin_orbit_eV": 2.26, "magnetic_order_without_4f_moments": "none"}, "notes_on_the_results": {"notes": ["The gap with spin–orbit coupling is HSE06's, less the 0.02 eV that the coupling takes from the gap in VASP's r²SCAN on this structure. That is only an estimate. The least direct gap with it is estimated in the same way. The coupling can't be added in our DFT code, since our PAW files with 4f electrons in the core are only scalar-relativistic.", "In hindsight, the test on AgO probably shows no error of HSE06's."]}, "run_times": {"this_property": ["Our DFT code, HSE06 single point with band energies (10 atoms, 72 k-points, bands at 5 k-points): 2.3 min on 16 vCPUs (Intel Xeon)."]}}